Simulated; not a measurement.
{"formula": "MgGe2VO6", "space_group": "P2_1/c", "property": "relaxed structure and formation energy", "method": {"name": "r²SCAN+U (U = 1 eV on V)", "program": "dft", "known_error": "On oxides and halides with a U in our tests, it missed measured formation enthalpies by 0.03 eV per atom and volumes by 1% on average. Its competing phases and elements may have used any of our builds. Put on one zero, their energies agreed within 0.13 meV per atom in nine of ten, but about one magnetic run in fifty ended in another state."}, "notes": ["A learned potential took the relaxation's first steps, and DFT finished it. No distortion of lower symmetry was looked for, except any that an order of spins or orbitals brings, so the crystal may be unstable against one.", "The hull is built from a list of measured and predicted phases of these elements, in the same method. Most of those were relaxed by a learned potential and then loosely by DFT, which in a few left the potential's cell as it was.", "The energies of the metals with a U, and of O₂, F₂ and Cl₂, each have a shift that is fitted to measured formation enthalpies.", "A label such as Ge1 counts that element's sites, in the structure's order.", "In our tests on oxides, the gap in r²SCAN with a U missed measured ones by 0.5 eV on average, and was about as often too wide as too narrow.", "r²SCAN+U can choose the wrong magnetic order, or give one to a crystal that really has none."], "structure": {"cell": {"a": 9.835, "b": 9.068, "c": 5.356, "beta": 104.25}, "sites": [["Mg", "4e", 0.2418, 0.0125, 0.4472], ["Ge", "4e", 0.059, 0.1602, 0.8342], ["Ge", "4e", 0.4567, 0.1558, 0.2561], ["V", "4e", 0.246, 0.6617, 0.4561], ["O", "4e", 0.1123, 0.1788, 0.1811], ["O", "4e", 0.1243, 0.6571, 0.7419], ["O", "4e", 0.1407, 0.0149, 0.729], ["O", "4e", 0.3611, 0.6548, 0.17], ["O", "4e", 0.3704, 0.5094, 0.6996], ["O", "4e", 0.3876, 0.2063, 0.5247]], "relaxed_in": "r²SCAN+U (U = 1 eV on V)", "before_relaxation": {"source": "a calculated one from the Materials Project", "space_group": "P2_1/c", "cell": {"a": 9.9, "b": 9.201, "c": 5.491, "beta": 104.19}, "sites": [["Mg", "4e", 0.244, 0.0132, 0.4449], ["Ge", "4e", 0.058, 0.1621, 0.8262], ["Ge", "4e", 0.4576, 0.157, 0.2462], ["V", "4e", 0.2449, 0.6573, 0.4565], ["O", "4e", 0.1097, 0.1766, 0.1715], ["O", "4e", 0.1263, 0.6584, 0.7472], ["O", "4e", 0.1423, 0.0185, 0.7236], ["O", "4e", 0.3592, 0.6567, 0.1706], ["O", "4e", 0.3744, 0.5102, 0.7027], ["O", "4e", 0.3853, 0.2121, 0.5064]]}}, "values": {"formation_energy_eV_per_atom": -2.228, "energy_above_hull_meV_per_atom": 53, "band_gap_eV": 0.51, "gap_is_direct": true, "least_direct_gap_eV": 0.51, "density_g_per_cm3": 4.54, "volume_Å3_per_atom": 11.57, "magnetic_order": "antiferromagnetic", "kind_of_order_is_decided_in_this_method": true, "net_moment_μB_per_formula_unit": 0.0, "dimensions_of_bonding": 3, "is_polar": false, "nearest_neighbours_Å": {"Ge–O": 1.71, "Mg–O": 2.0, "V–O": 2.08}, "neighbours": {"Mg": "6 O at 2.00 to 2.24 Å [MgO₆ octahedron, uneven bonds, angles 74 to 105°]", "Ge1 and Ge2": "4 O at 1.71 to 1.81 Å [GeO₄ tetrahedron, angles 96 to 118°]", "V": "6 O at 2.08 to 2.18 Å [VO₆ octahedron, angles 81 to 98°]", "O1 and O6": "2 Ge at 1.77 to 1.81 Å (120 to 126° apart) and 1 Mg at 2.24 Å", "O2 and O4": "1 Ge at 1.74 to 1.75 Å, 1 Mg at 2.07 to 2.10 Å and 2 V at 2.12 to 2.18 Å", "O3 and O5": "1 Ge at 1.71 Å, 1 Mg at 2.00 to 2.05 Å and 1 V at 2.08 to 2.12 Å"}, "shortest_distances_of_other_pairs_Å": {"Mg–Ge": 2.88, "Mg–V": 3.08, "V–V": 3.12, "Ge–Ge": 3.13, "Ge–V": 3.38}, "lowest_mixture_of_other_formulas": [{"formula": "MgGeO3", "space_group": "C2/c", "share_of_atoms": 0.5, "formation_energy_eV_per_atom": -2.44, "structure_is_from": "the Materials Project"}, {"formula": "V2O3", "space_group": "C2/c", "share_of_atoms": 0.25, "formation_energy_eV_per_atom": -2.517, "structure_is_from": "the Materials Project"}, {"formula": "GeO2", "space_group": "P4_2/mnm", "share_of_atoms": 0.225, "formation_energy_eV_per_atom": -1.917, "structure_is_from": "the Materials Project"}, {"formula": "Ge", "share_of_atoms": 0.025}], "energy_above_that_mixture_meV_per_atom": 53}, "notes_on_the_results": {"notes": ["Through its 6 O, Mg shares edges with 1 Ge and 3 V, and corners with 6 Ge. Through its 4 O, Ge1 shares corners with 4 Mg, 2 Ge (Ge–O–Ge 120°) and 3 V. Through its 4 O, Ge2 shares an edge with 1 Mg, and corners with 2 Mg, 2 Ge (Ge–O–Ge 126°) and 3 V. Through its 6 O, V shares edges with 3 Mg and 2 V, and corners with 6 Ge.", "The formation energy is relative to hcp Mg, diamond Ge, V's fitted energy and O₂'s fitted energy.", "Another structure of this formula, one from the Materials Project in space group C2/c, lies 12 meV per atom below the crystal. That structure has a formation energy of −2.239 eV per atom and 11.1 Å³ per atom, and is listed with 20 atoms in its primitive cell. On its own mesh of k-points, that structure's gap is 0.6 eV in r²SCAN+U (a full calculation may find another magnetic order, and a gap that differs by about 1 eV).", "Occupations of the d shells' natural orbitals, out of 1 for each spin, with U = 1 eV on V: V, majority 0.98 × 2, 0.97, 0.14 × 2 and minority 0.12 × 2, 0.04 × 3.", "The band gap is direct, at Γ. The valence bands are as high at the zone-boundary point k = (0.5, 0, −0.5), to within 0.01 eV. Here k is in the reciprocal axes of the conventional cell."]}, "run_times": {"relaxation_and_ground_state": ["The learned potential PET-OMat, first guess at the structure, which DFT may not use (40 atoms): 10 s on 4 vCPUs (Intel Xeon).", "r²SCAN+U single point, 21 runs: from 12 s (40 atoms, 20 k-points, spin-polarised) to 87 s (40 atoms, 84 k-points, spin-polarised) on 16 vCPUs (AMD EPYC), summing to 12 min.", "r²SCAN+U search for the lowest filling of the orbitals (40 atoms, 6 k-points, spin-polarised, light settings): 98 s on 4 vCPUs (Intel Xeon).", "r²SCAN+U relaxation, 2 runs (40 atoms, 54 k-points, spin-polarised, 6 steps): 52 to 84 s each on 16 vCPUs (AMD EPYC).", "r²SCAN+U single point with band energies, 2 runs (40 atoms, 84 k-points, spin-polarised): 68 s (bands at 11 k-points) and 2.4 min (bands at 109 k-points) on 16 vCPUs (AMD EPYC).", "Together these used 4.8 vCPU-hours."]}}